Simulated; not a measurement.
{"kind": "a ferroelectric domain wall's energy and its barrier to moving", "material": "Hf₀.₇₅Zr₀.₂₅O₂ (ordered, with one Zr in each 12-atom cell)", "phase": "the polar orthorhombic phase (Pca2₁), with its long axis a, its polar and spacer layers of oxygen stacked along b, and its polar axis c. Its non-polar parent is taken as the cubic fluorite", "condition": "on its own relaxed lattice", "wall": "180° wall on (100), with the tetragonal pattern kept and the polar layers shifted by half a cell", "domains": "B is A under the operation (a,−b,−c) about a cation's site of the cubic fluorite. The tetragonal pattern is the oxygen columns' alternating shift along a.", "route": "As the wall moves, each oxygen stays within its own tetrahedron of cations.", "method": "Plane-wave PAW DFT at 0 K, with no applied field and no zero-point energy, in our DFT code, whose builds are named with the runs below. The main method is r²SCAN+rVV10, on whose forces the structures were relaxed. The periodic cell has 120 sites and two walls, and is 52 Å long. Its first two vectors are the single domain's, and its third was free. The two domains were joined at a plane and relaxed, from 1 start. The learned potential PET-MAD then relaxed 15 shaken or shifted copies of one wall, and DFT tried 1 of the other forms that it found. The step is a climbing elastic band of 7 images, on which one wall moves by 5.24 Å to its next like place, everywhere at once. PET-MAD relaxed 6 starting paths, and DFT 1 of them, with steps that the potential proposed. For those starts and steps, a rough term for long-range electric fields was added to the potential. All that was done again in r²SCAN and PBEsol, each from its own relaxed crystal. The values in LDA and HSE06 are single points on the main method's structures, stretched to each one's own lattice, which tend to agree better than separate relaxations would. Our DFT code's energies are on a 4×4×1 k-mesh through Γ, where the relaxations had it shifted, at a cutoff of 540 eV (510 in HSE06). Its search for lower electronic states was on for each of those points, which were closed shells, without spin. A real wall moves far more easily, by small nuclei and with the help of heat.", "numerical_checks": "In a few early wurtzites and PbTiO₃, VASP's wall energies and barriers on the same structures lay within 3% of these. In 19 walls a search three times as wide changed no energy by over 0.1%, and lowered no barrier by over 3.4 mJ/m² (7%). In short cells of 17 wurtzites and PbTiO₃ the RPA's wall energies lay 3 to 14% over r²SCAN's, and its barriers within 9%. In AgI, CuI and CuBr its energies were 25 to 290% higher, and its barriers up to 41%. In nine fluorites its energies lay within 3%, but for the Pbca wall's, which were about 10 mJ/m² (35 to 71%) lower, and its barriers were up to 54% higher. In longer cells GaN's values moved by under 1%, and the energy and barrier of PbTiO₃'s 90° wall by 1.5 and 11%.", "series": ["Domain walls in Hf₀.₇₅Zr₀.₂₅O₂ (ordered, with one Zr in each 12-atom cell), on its own relaxed lattice, changing the wall", "The 180° wall on (100), with the tetragonal pattern kept and the polar layers shifted by half a cell, moving so that each oxygen stays within its own tetrahedron of cations, in crystals of the fluorite family on their own lattices, changing the crystal"], "lab_check": "No measured wall energy, barrier or binding energy was found for HfO₂ or ZrO₂, so these values are unchecked. Of the first twelve 180° walls calculated in Hf₀.₅Zr₀.₅O₂, the main method's lowest is the one that is locally Pbca, which is the one that has been imaged (PMC8814215). That is a weak test, since earlier calculations agree. A preprint's line scans find more La at two of HfO₂'s walls than in the domains (arXiv:2603.15041), and our mark, set beforehand, was that La paired with a vacancy binds by over 0.05 eV at more than half of the walls. It does so at four of the six that were calculated, one of them by only 0.07 eV, and the other two give no binding, since the vacancy hops. That too is weak, as it tests only a sign, and our rule for telling a hop was settled after those runs.", "doubts": ["Some of these results are doubtful; see the notes after them."], "wall_energy_mJ_per_m2": {"r²SCAN+rVV10": 455.4, "PBEsol": 424.1, "LDA": 490.9, "HSE06": 378.2}, "barrier_to_one_step_mJ_per_m2": {"r²SCAN+rVV10": 8.6, "PBEsol": 7.7, "LDA": 16.9}, "frame": "The wall lies in the xy plane, with the domain A above it and B below, and a step moves it upwards, so that B grows. From the non-polar parent, A's cations are shifted against its anions towards +x, and B's towards −x, and at a 90° wall both towards +z as well. A row is a line of atoms along x.", "in_r²SCAN+rVV10": {"single_domain": {"lattice_Å": {"a": 5.241, "b": 5.028, "c": 5.053}, "change_of_polarisation_as_the_wall_passes_by_Berry_phases_µC_per_cm2": 108.0}, "expansion_across_the_wall_pm": 13, "offset_of_A's_cation_lattice_from_B's_along_x_and_y_pm": [-17, -1], "rows_across_the_wall": {"columns": "element, height above the wall (Å), shift along x (Å) from the middle of its four cations in the cubic parent", "rows": ["O -6.4 0.006", "O -6.4 0.520", "O -3.8 0.025", "O -3.8 0.489", "O -1.2 -0.049", "O -1.2 0.368", "O 1.4 -0.410", "O 1.4 0.022", "O 4.1 -0.480", "O 4.1 -0.016", "O 6.7 -0.545", "O 6.7 -0.010"]}, "bonds_and_charges": {"about": "An ion's neighbours are the counter-ions within 1.27 times the mean of its three shortest bonds.", "in_a_domain": {"Hf": {"ions_by_number_of_neighbours": {"7": 3}, "shortest_mean_longest_bond_Å": [2.028, 2.144, 2.231], "least_and_most_Bader_charge": [2.73, 2.73]}, "O": {"least_and_most_Bader_charge": [-1.37, -1.35]}, "Zr": {"ions_by_number_of_neighbours": {"7": 1}, "shortest_mean_longest_bond_Å": [2.033, 2.159, 2.251], "least_and_most_Bader_charge": [2.69, 2.69]}}, "within_2.9_Å_of_the_wall": {"Hf": {"ions_by_number_of_neighbours": {"7": 5}, "shortest_mean_longest_bond_Å": [2.023, 2.154, 2.531], "least_and_most_Bader_charge": [2.73, 2.74]}, "O": {"least_and_most_Bader_charge": [-1.38, -1.33]}, "Zr": {"ions_by_number_of_neighbours": {"7": 1}, "shortest_mean_longest_bond_Å": [2.028, 2.171, 2.368], "least_and_most_Bader_charge": [2.69, 2.69]}}, "the_same_at_the_top_of_the_step": {"O": {"least_and_most_Bader_charge": [-1.38, -1.33]}, "Zr": {"ions_by_number_of_neighbours": {"7": 1}, "shortest_mean_longest_bond_Å": [2.037, 2.159, 2.318], "least_and_most_Bader_charge": [2.7, 2.7]}, "Hf": {"ions_by_number_of_neighbours": {"6": 1, "7": 2}, "shortest_mean_longest_bond_Å": [2.021, 2.138, 2.414], "least_and_most_Bader_charge": [2.72, 2.74]}}}, "step": {"wall's_area_in_the_cell_Å2": 25.4, "images'_energies_meV": [0, 9, 14, 14, 13, 8, 8, 10, 1], "share_of_the_step's_dipole_by_formal_charges": [0.0, 0.1, 0.18, 0.18, 0.33, 0.64, 0.83, 0.9, 1.0], "furthest_move": "O, by 0.75 Å", "field_that_would_tilt_every_image_below_the_start_to_first_order_MV_per_cm": 1.0}}, "in_PBEsol": {"lattice_Å": {"a": 5.235, "b": 5.026, "c": 5.049}, "change_of_polarisation_as_the_wall_passes_by_Berry_phases_µC_per_cm2": 108.8}, "band_edges": {"about": "On the k-mesh, with the potentials lined up in the middles of the domains.", "r²SCAN+rVV10": {"gap_of_a_single_domain_eV": 4.701, "gap_of_the_cell_with_walls_eV": 4.655, "shifts_of_its_valence_and_conduction_edges_eV": [0.01, -0.04]}, "HSE06": {"gap_of_a_single_domain_eV": 5.82, "gap_of_the_cell_with_walls_eV": 5.789, "shifts_of_its_valence_and_conduction_edges_eV": [0.01, -0.02]}}, "structure_in_r²SCAN+rVV10": {"about": "The atoms within 5.5 Å of the plane where the domains were joined, in Å.", "cell": [[5.053, 0.0, 0.0], [0.0, 5.028, 0.0], [-0.018, 0.003, 52.665]], "atoms": ["Zr 0.101 0.077 -5.125", "Hf 2.641 2.439 -5.440", "O 1.877 4.079 -4.527", "O 4.360 4.086 -3.412", "O 1.396 1.436 -3.774", "O 3.914 1.449 -4.112", "Hf 0.080 2.440 -2.488", "Hf 2.645 0.065 -2.795", "O 1.709 3.605 -1.784", "O 4.206 3.546 -0.909", "O 1.259 1.207 -1.012", "O 3.823 1.169 -1.541", "Zr -0.038 0.052 0.141", "Hf 2.618 2.574 -0.117", "O 1.301 3.659 1.066", "O 3.786 3.640 1.564", "O 0.837 1.032 1.864", "O 3.386 1.007 0.922", "Hf -0.055 2.576 2.824", "Hf 2.506 -0.090 2.520", "O 1.206 3.927 3.815", "O 3.726 3.934 4.132", "O 0.720 1.570 4.576", "O 3.285 1.546 3.457", "Zr -0.058 -0.081 5.462", "Hf 2.483 2.584 5.146"]}, "notes_on_the_results": {"doubts": ["In r²SCAN there is no value, since the domains didn't keep their structure.", "So flat a band is near the limit of its relaxation. "]}, "run_times": ["r²SCAN+rVV10 relaxation of the unit cell in our DFT code, with starts or steps proposed by the learned potential PET-MAD, and its Berry phases (12 atoms): 70 s on 8 vCPUs (AMD EPYC).", "r²SCAN+rVV10 relaxations and elastic bands of a clean wall in our DFT code, with starts or steps proposed by the learned potential PET-MAD and a rough term for long-range fields (120 atoms): 7,769 s on 16 vCPUs (Intel Xeon).", "r²SCAN+rVV10 single points in our DFT code, with a search for lower electronic states (120 atoms): 2,646 s on 16 vCPUs (Intel Xeon).", "LDA relaxation of the unit cell in our DFT code, with starts or steps proposed by the learned potential PET-MAD, and its Berry phases (12 atoms): 78 s on 8 vCPUs (AMD EPYC).", "LDA single points in our DFT code, with a search for lower electronic states (120 atoms): 1,168 s on 16 vCPUs (Intel Xeon).", "HSE06 relaxation of the unit cell in our DFT code, with starts or steps proposed by the learned potential PET-MAD (12 atoms): 181 s on 8 vCPUs (Intel Xeon).", "HSE06 single points in our DFT code, with a search for lower electronic states (120 atoms): 8,034 s on 32 vCPUs (AMD EPYC 9755).", "r²SCAN relaxation of the unit cell in our DFT code, with starts or steps proposed by the learned potential PET-MAD, and its Berry phases (12 atoms): 200 s on 8 vCPUs (AMD EPYC).", "r²SCAN relaxations and elastic bands of a clean wall in our DFT code, with starts or steps proposed by the learned potential PET-MAD and a rough term for long-range fields (120 atoms): 1,491 s on 16 vCPUs (AMD EPYC).", "PBEsol relaxation of the unit cell in our DFT code, with starts or steps proposed by the learned potential PET-MAD, and its Berry phases (12 atoms): 93 s on 8 vCPUs (AMD EPYC).", "PBEsol relaxations and elastic bands of a clean wall in our DFT code, with starts or steps proposed by the learned potential PET-MAD and a rough term for long-range fields (120 atoms): 4,187 s on 16 vCPUs (Intel Xeon).", "PBEsol single points in our DFT code, with a search for lower electronic states (120 atoms): 420 s on 16 vCPUs (Intel Xeon)."]}